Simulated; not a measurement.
{"formula": "MgSiAs2", "space_group": "I-42d", "property": "pair of antisites", "of": {"defect": "Mg and Si on each other's sites", "charge": 0}, "method": {"name": "r²SCAN supercell, relaxed in a fixed cell", "program": "dft", "known_error": "It wasn't checked against measurement; in seven tests a larger cell changed it by up to 0.34 eV, and may change it by more where the two atoms aren't neighbours or leave their sites."}, "notes": ["Two nearby atoms of unlike elements, from among As, Mg and Si, were exchanged in a supercell of 64 atoms that repeats every 11.8 Å, and all atoms were relaxed in the fixed cell.", "Only the neutral defect was calculated, though in a crystal with a gap a charged one may cost less.", "The remaining notes are on the crystal's structure and ground state.", "The gap in r²SCAN is typically 20 to 30% too narrow, by our tests."], "values": {"energy_to_exchange_two_nearby_atoms_eV": 1.73}, "structure": {"cell": {"a": 5.917, "c": 10.686}, "sites": [["Mg", "4a", 0, 0, 0], ["Si", "4b", 0, 0, 0.5], ["As", "8d", 0.2865, 0.25, 0.125]], "relaxed_in": "r²SCAN", "starting_structure": "a calculated one from the Materials Project"}, "ground_state": {"method": "r²SCAN", "program": "dft", "energy_above_hull_meV_per_atom": 0, "magnetic_order": "none"}, "notes_on_the_results": {"notes": ["The cheapest pair is Mg–Si (4.18 Å), whose exchange takes 1.73 eV.", "The mean distance to the atoms that were nearest to each site goes from 2.62 to 2.44 Å with Si on Mg's site and from 2.36 to 2.53 Å with Mg on Si's site.", "The crystal's gap in r²SCAN is 1.52 eV, and the swap leaves no level deep in it, and no free electrons or holes.", "A learned potential (PET-OMat) gave DFT its first guesses, and found no other low minimum by pushing the atoms around this pair, leaving aside any in which it goes back. Also relaxed: Mg–Si (3.99 Å), 0.16 eV higher; As–Si (2.36 Å), 0.59 eV higher. A further pair was relaxed only with that potential, which puts As–Mg (2.62 Å) higher, though it can misrank them."]}, "run_times": {"this_property": ["The learned potential PET-OMat, relaxations of a supercell with an antisite pair (64 atoms, 4 defect positions): 49 s on 16 vCPUs (AMD EPYC).", "r²SCAN relaxation in a fixed cell, 4 runs (64 atoms, 9 k-points): from 3.2 min (3 steps) to 6.2 min (4 steps) on 16 vCPUs, summing to 17 min.", "r²SCAN single point, 7 runs (64 atoms): from 68 s (16 k-points) to 5.3 min (9 k-points, spin-polarised) on 16 vCPUs, summing to 23 min.", "r²SCAN single point, 2 runs (8 atoms): 3 s (72 k-points) and 4 s (128 k-points) on 4 vCPUs (AMD EPYC).", "Together these used 11 vCPU-hours.", "Its runs, timed or not, include those on the perfect crystal."]}}